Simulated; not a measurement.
{"property": "core-level binding energies and their shifts (XPS)", "surface": "hydroxylated wurtzite ZnO(0001), with 5.6 bridging OH per nm²", "species": "What this step leaves on the surface.", "step": "First ligand exchange, on hydroxylated wurtzite ZnO(0001), with 5.6 bridging OH per nm²: InCp binds at O–H and loses Cp as CpH", "equation": "O–H* + InCp → O–In* + CpH", "notation": "A star marks what is bound to the surface. Cp is cyclopentadienyl.", "molecules": ["InCp, (cyclopentadienyl)indium", "CpH, cyclopentadiene"], "structure_from": "r²SCAN+rVV10 in our DFT code relaxed it, after a search with a learned potential. In that functional the step's energy is +0.03 eV, where a negative one is downhill. That doesn't show that the step occurs, and the product may have lower forms.", "series": ["Core levels after a step on several surfaces: InCp binds at X–H and loses Cp as CpH, changing the surface"], "slab": "The slab was cut from the bulk crystal, with 4 bilayers, of which the lowest 2 are held. It has one OH for every two top Zn, at places that were sought with the learned potential PET-MAD and ranked in r²SCAN+rVV10. Its back has H on half of the O, which fills its bands. Here its cell has 54 O, 48 Zn, 11 H and In in all, on 1.08 nm², which makes 0.92 of the added species per nm². The slab is undoped, so the field of the crystal's spontaneous polarisation isn't screened by carriers.", "definition": "A binding energy is the energy that takes one electron out of that atom's core shell, with the other electrons relaxed and the nuclei held, as in the main line of an X-ray photoelectron spectrum (XPS). It counts from the clean face's vacuum level, with the substrate's own lines held where they are on the clean face, as spectra are aligned in practice. A measured spectrum counts from the sample's Fermi level, and so lies several eV lower, so it's the distances between the lines here, the substrate's included, that compare with one. A shift is this line less the other, so that a positive one is a higher binding energy. Its initial-state part is the change in the depth of the shell's Kohn–Sham level without a hole, and its final-state part is the rest, which is negative where the hole is better screened. Satellites, multiplets and vibrations are left out.", "method": "Plane-wave PAW DFT in VASP 6.6.1, in r²SCAN, HSE06 and PBEsol, all on that one structure, with a cutoff of 450 eV, real-space projectors, Gaussian smearing of 0.05 eV, the Γ point, and the Coulomb kernel cut off across the vacuum. The PAW files are O, Zn, H and In_d. Each energy is the difference of two self-consistent total energies, with and without the hole (ΔSCF). The hole is spherical and has no spin, and the rest of the core is frozen. The runs have no spin. The electron leaves the slab. Our own classical correction turns the thin slab, with a hole in every cell, into a thick solid with one hole. It treats the hole as a charge in a layered dielectric (after Komsa and Pasquarello, Phys. Rev. Lett. 110, 095505, 2013), whose permittivity is the slab's own answer to a field in r²SCAN. With a hole the bands' fillings are held, with few or no empty bands, so VASP's warnings of too few bands and of their order are expected. The energy is minimised until a step gains under 3 meV, or for at most 16 steps (twice, if those still gain over 30), in PBEsol from the ground state's orbitals, and then in each other functional from the last one's. That aims at the state which grows out of the ground state, though where the hole pulls an empty level down, electrons can drift into it. Charges are Bader's, from critic2, and count the hole's own. They're only a rough guide to a shift, since a hole makes its atom's basin swell, and the border between two atoms of one element moves easily. So a species' gain of Bader electrons overstates what the hole draws from the slab, most of all where its atom is bonded to the surface. A bond here is a distance within about 0.4 Å of the sum of two covalent radii.", "scale": "The calculation gives only differences, so each functional is made to match one measured line of each element, which no shift depends on: In 3d5/2 at 443.9 eV from the Fermi level in indium (as given by the X-Ray Data Booklet), with HSE06 made to match r²SCAN on InMe3 gas instead; O 1s at 539.9 eV in H2O gas (as given by Ozaki et al., 2016); Zn 2p3/2 at 1021.8 eV from the Fermi level in zinc (as given by the X-Ray Data Booklet), with HSE06 made to match r²SCAN on ZnMe2 gas instead. ", "known_errors": "Our lab check was on OH, water and small molecules on oxides, half of them on TiO₂. r²SCAN missed 14 measured shifts between two lines of one element in one sample by 0.30 eV on average, or 11% of their mean size (HSE06 by 0.31 eV and PBEsol by 0.29 eV), and by 1.1 at most, and had the right sign in 14 of the 14 of 0.2 eV or more. It missed 4 distances between lines of unlike elements by 0.34 eV on average, or 0.16% (HSE06 by 0.26 eV and PBEsol by 0.53 eV), and by 0.5 at most. That met our own marks. It had no case like this one, with such a species on this sort of substrate, so these values' errors may be larger. The scale of In and Zn is set in a metallic crystal, and carries over to other materials less well. On such scales r²SCAN's binding energies of gases were off from measurements by -0.1 to +0.1 eV for Sn, -1.2 to -0.3 eV for Ti, -1.1 to -0.3 eV for Cr, +0.3 to +0.4 eV for Fe and +0.2 to +0.9 eV for Co (at most 0.3%), and no other element was tested. A distance between such a line and another element's has that error too, and shifts between like compounds should be surer. On the molecules by which we chose the PAW files, r²SCAN's shifts differed on average from those of all-electron PySCF, whose whole core relaxes, by 0.04 eV for In (2%; 3 molecules; 0.08 eV in the final-state part alone), 0.03 eV for O (2%; 8 molecules; 0.05 eV in the final-state part alone) and 0.14 eV for Zn (6%; 3 molecules; 0.29 eV in the final-state part alone). In tests on a few insulators and semiconductors, a line moved by 0.03 eV on average and 0.16 at most with the holes twice as far apart, at the same coverage (21 holes, in PBEsol); by 0.03 eV on average and 0.10 at most with a thicker slab (9 holes, in PBEsol); by 0.01 eV on average and 0.08 at most with a finer k-mesh (15 holes, in PBEsol); by 0.03 eV on average and 0.13 at most with a cutoff of 600 eV and exact projectors (9 holes, in r²SCAN). Between our thin slabs of one compound, the distance of the substrate's own lines from each other varies by up to about 0.4 eV (0.7 in SrTiO₃). No shift of a surface species from a free molecule was checked against measurements, and such a one also has the error of the face's vacuum level. The lines are for this coverage, and include the field of the species in the other cells. In three PBEsol tests outside metals, a quarter of the coverage moved a line by 0.14 to 0.37 eV, or 14 to 27% of the species' change to the vacuum level. A line also depends on its structure: bonds 0.02 Å shorter moved one molecule's Hf 4f by 0.22 eV.", "substrate": {"about": "Its own lines are of a hole on one atom near the clean slab's middle, which is only 5 Å under its outermost atoms, moved by their initial-state shifts to the mean of that element's atoms there.", "doubt": "This polar slab has a field of its own, which tilted the inner levels by about 0.14 eV a bilayer in a PBEsol test of one ending. That lowers the top's lines against the substrate's own by roughly 0.2 eV, which isn't taken out, and can be most of a shift.", "binding_energy_eV": {"Zn 2p3/2": {"r²SCAN": 1024.07, "HSE06": 1024.06, "PBEsol": 1024.09}, "O 1s": {"r²SCAN": 533.28, "HSE06": 533.11, "PBEsol": 533.52}}, "standard_deviation_of_those_atoms'_levels_in_r²SCAN_eV": {"Zn": 0.13, "O": 0.07}, "electronic_permittivity_in_the_slab's_middle_in_r²SCAN": 4.8, "change_of_the_vacuum_level_from_the_clean_face's_in_r²SCAN_eV": 0.82}, "lines": [{"line": "In 3d5/2", "atom": "In1", "which_is": "In, bonded to 2 O of the surface", "atoms_like_it_with_itself": 1, "bond_lengths_ang": {"surface O": [2.1, 2.26]}, "height_over_the_clean_face's_outermost_heavy_atom_ang": 1.7, "binding_energy_eV": {"r²SCAN": 447.73, "HSE06": 447.75, "PBEsol": 447.78}, "shifts": [{"from": "free InCp's In bonded to 5 C", "eV": {"r²SCAN": -2.91, "HSE06": -2.89, "PBEsol": -2.87}, "initial-state_part_in_r²SCAN_eV": -1.59, "final-state_part_in_r²SCAN_eV": -1.32}], "in_r²SCAN": {"bader_charge_without_and_with_the_hole_e": [0.68, 1.32], "species'_gain_of_bader_electrons_with_the_hole": 0.36, "correction_for_the_hole's_images_already_included_eV": 3.2}}, {"line": "O 1s", "atom": "O2", "which_is": "surface O bonded to H and Zn, and to In of the species", "atoms_like_it_with_itself": 1, "bond_lengths_ang": {"H": [0.96], "Zn": [1.98], "species In": [2.26]}, "height_over_the_clean_face's_outermost_heavy_atom_ang": 0.6, "binding_energy_eV": {"r²SCAN": 534.49, "HSE06": 534.39, "PBEsol": 534.58}, "shifts": [{"from": "the substrate's own line", "eV": {"r²SCAN": 1.22, "HSE06": 1.28, "PBEsol": 1.06}, "initial-state_part_in_r²SCAN_eV": 0.33, "final-state_part_in_r²SCAN_eV": 0.89}], "in_r²SCAN": {"bader_charge_without_and_with_the_hole_e": [-1.28, -0.84], "correction_for_the_hole's_images_already_included_eV": 3.07}}, {"line": "Zn 2p3/2", "atom": "Zn3", "which_is": "surface Zn bonded to 4 O", "atoms_like_it_with_itself": 2, "bond_lengths_ang": {"O": [1.97, 1.99, 2.04, 2.05]}, "height_over_the_clean_face's_outermost_heavy_atom_ang": -1.3, "binding_energy_eV": {"r²SCAN": 1024.43, "HSE06": 1024.46, "PBEsol": 1024.41}, "shifts": [{"from": "the substrate's own line", "eV": {"r²SCAN": 0.36, "HSE06": 0.4, "PBEsol": 0.32}, "initial-state_part_in_r²SCAN_eV": 0.31, "final-state_part_in_r²SCAN_eV": 0.05}], "in_r²SCAN": {"bader_charge_without_and_with_the_hole_e": [1.27, 1.81], "range_of_the_like_atoms'_initial-state_shifts_from_this_one_eV": [0.0, 0.21], "correction_for_the_hole's_images_already_included_eV": 2.87}}, {"line": "O 1s", "atom": "O4", "which_is": "surface O bonded to 3 Zn, and to In of the species", "atoms_like_it_with_itself": 1, "bond_lengths_ang": {"Zn": [2.05, 2.07, 2.19], "species In": [2.1]}, "height_over_the_clean_face's_outermost_heavy_atom_ang": 0.0, "binding_energy_eV": {"r²SCAN": 532.4, "HSE06": 532.24, "PBEsol": 532.74}, "shifts": [{"from": "the substrate's own line", "eV": {"r²SCAN": -0.87, "HSE06": -0.88, "PBEsol": -0.79}, "initial-state_part_in_r²SCAN_eV": -0.5, "final-state_part_in_r²SCAN_eV": -0.37}], "in_r²SCAN": {"bader_charge_without_and_with_the_hole_e": [-1.26, -0.82], "correction_for_the_hole's_images_already_included_eV": 2.99}}], "agreement_of_the_functionals": {"shifts_whose_sign_they_agree_on": 4, "shifts_whose_sign_they_disagree_on": 0, "their_mean_span": "0.11 eV, or 8% of the shifts' mean size"}, "clean_face's_top_atoms'_binding_energies_in_r²SCAN_eV": ["O bonded to H and 3 Zn, 0.0 Å deep: 534.63", "Zn bonded to 5 O, 1.1 Å deep: 1024.53", "Zn bonded to 4 O, 1.4 Å deep: 1024.38", "O bonded to 4 Zn, 1.7 Å deep: 533.29", "O bonded to 4 Zn, 2.1 Å deep: 533.06"], "structure": {"about": "In Å, with z along the outward normal. The atoms with lines are numbered, and the rest of the species and the slab's nearest atoms follow.", "cell_ang": [[11.174, 0.0, 0.0], [-5.587, 9.677, 0.0], [0.0, 0.0, 23.0]], "atoms": ["In1 0.00 0.00 0.00", "O2 -0.59 -1.85 -1.14", "Zn3 1.76 -0.51 -3.00", "O4 0.80 0.82 -1.77", "H -1.01 -2.48 -0.54", "O 0.00 -0.75 -3.84", "Zn -0.97 -2.23 -3.05", "O 2.90 1.03 -3.54", "O 2.74 -2.26 -3.35", "Zn -0.78 0.90 -3.10", "Zn 1.70 2.53 -2.80", "O -0.01 2.53 -3.83", "Zn 2.84 0.98 -5.52", "Zn 2.80 -2.27 -5.45", "O 1.93 -0.66 -6.19", "Zn 0.00 -0.68 -5.76", "O -0.03 -3.80 -3.76", "O -2.86 -2.29 -3.53", "O 0.72 4.14 -1.73", "Zn 4.79 1.01 -3.13", "Zn 4.71 -2.26 -3.08", "H 0.58 4.10 -0.78", "Zn 1.77 -4.00 -3.02"]}, "run_times": ["the ground state of a slab in VASP, in PBEsol and then r²SCAN and then HSE06, with its answer to a field (114 atoms): 1,665 s on 16 vCPUs (Intel Xeon).", "a core hole of a slab in VASP, in PBEsol and then r²SCAN and then HSE06, 4 runs (114 atoms): 1,144 to 1,699 s each on 16 vCPUs (AMD EPYC)."]}